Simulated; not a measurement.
{"formula": "CaCrSiO5", "space_group": "C2/c", "property": "band gap and magnetic moments under pressure", "method": {"name": "r²SCAN+U (U = 1 eV on Cr), from cells of slightly less and more volume with the shape and atoms relaxed, at 0 K", "program": "dft", "known_error": "In our tests of r²SCAN on nine mostly stiff crystals without moments, the gap's dE/d ln V was on average 1.0 eV from the measured one and its dE/dP 7 meV per GPa, though a soft crystal's error per GPa can be many times that, and those tests say nothing of a magnet's slopes."}, "notes": ["The remaining notes are on the crystal's structure and ground state.", "r²SCAN+U can choose the wrong magnetic order, or give one to a crystal that really has none."], "caution": "Some of these results are doubtful; see the notes after them.", "values": {"gap_slope_with_pressure_meV_per_GPa": -0.1, "gap_slope_with_log_volume_eV": 0.01, "least_direct_gap_slope_with_log_volume_eV": 0.08, "log_moment_slope_with_log_volume": 0.5, "hydrostatic_bulk_modulus_GPa": 141}, "structure": {"cell": {"a": 6.507, "b": 8.619, "c": 6.867, "beta": 113.72}, "sites": [["Ca", "4e", 0, 0.3314, 0.25], ["Cr", "4a", 0, 0, 0], ["Si", "4e", 0, 0.6831, 0.25], ["O", "4e", 0, 0.0588, 0.25], ["O", "8f", 0.103, 0.2115, 0.6124], ["O", "8f", 0.1873, 0.4348, 0.9119]], "relaxed_in": "r²SCAN+U (U = 1 eV on Cr)", "starting_structure": "a calculated one from the Open Quantum Materials Database"}, "ground_state": {"method": "r²SCAN+U", "program": "dft", "energy_above_hull_meV_per_atom": 40, "band_gap_eV": 0.16, "magnetic_order": "ferromagnetic", "kind_of_order_is_decided_in_this_method": false}, "notes_on_the_results": {"notes": ["With 1% less and more volume (steps of 0.01 in ln V), and the shape and atoms relaxed, in the same magnetic order, the pressure changes by +1.44 and −1.38 GPa, which is a bulk modulus of 141 GPa. Each 1% of volume changes a by 0.47%, b by 0.25% and c by 0.37%, and the angles too.", "The r²SCAN+U gap changes by −1 meV when squeezed and by −1 meV when stretched, so dE/d ln V is 0.01 eV and dE/dP is −0.1 meV per GPa. The two sides differ, so that slope is rough.", "The least direct gap changes by −1 meV when squeezed and by +1 meV when stretched, so its dE/d ln V is 0.08 eV and its dE/dP is −0.6 meV per GPa.", "The integral of the spin density's size, which is 0.33 μB per atom, changes by −0.48% when squeezed and by +0.51% when stretched, so d ln m/d ln V is 0.50. The net moment doesn't change.", "A slope of under 1 eV in the volume is within the method's error, so even its sign is unsure.", "The remaining notes are on the crystal's structure and ground state.", "The magnetic order is undecided, since the lowest states are too close to rank with confidence.", "The gap depends on the order: in r²SCAN+U and on the same k-points, another state, with opposed spins and no net moment, has a gap that is 0.10 eV wider.", "In our tests on oxides of tetravalent or pentavalent Cr, so narrow a gap in r²SCAN with a U was typically a quarter of HSE06's. So it may be several times too narrow, though the only one that we could set against measurement was too wide."]}, "run_times": {"this_property": ["r²SCAN+U relaxation in a fixed cell, 7 runs (16 atoms, 245 k-points, spin-polarised): from 17 s (1 step) to 38 s (5 steps) on 16 vCPUs (AMD EPYC), summing to 3.5 min.", "r²SCAN+U single point with band energies, 3 runs (16 atoms, 245 k-points, spin-polarised): from 17 s (bands at 233 k-points) to 26 s (bands at 228 k-points) on 16 vCPUs (AMD EPYC), summing to 64 s.", "Together these used 73 vCPU-minutes."]}}